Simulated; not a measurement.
{"material": "amorphous SiO₂/largely crystalline HfO₂ with an oxide layer of 75% Ti and 25% Sn", "family": "dipole layers between amorphous silica and largely crystalline hafnia", "design": {"dopant": "Sn", "codopant": "Ti", "share": 75}, "added_cations_1e14_per_cm2": {"Sn": 1.81, "Ti": 5.44}, "method": "Learned potentials made this structure. NEP89 quenched the two films, and PET-MAD relaxed them, and then, with every mass set to 25 u, melted the middle of the stack at 5000 K, held it at 3200 K for 4.5 ps, cooled it to 1400 K in 9 ps and then to 100 K, and relaxed it. r²SCAN at 500 eV (PAW, Γ point, dipole correction) then relaxed it for up to 12 steps, towards 0.12 eV/Å. Atoms tagged 0 stayed where the potentials put them, and those tagged 2 moved as one body. The undoped stacks' and crystalline oxides' values were calculated beforehand in the DFT code, with the same PAW files. A threshold shift is the vacuum step of a blank, which is the same stack with a layer of HfO₂, less this stack's.", "check_against_measurements": "This method missed its check: for six elements, differences between mean shifts were 0.32 V off, where 0.25 was allowed and predicting no change gives 0.44. That supports a large change's direction, and not its size. The other quantities are unchecked. No measured shift was compared for Sn. Measured with Ti alone, in other stacks: about +0.25 V for 1 nm of its oxide (Maeng et al., Applied Physics Letters 96, 082905, 2010).", "limits": "There is no silicon channel, gate metal or fixed charge, and the layer was put at the interface by hand. The potentials have no explicit long-range electrostatics. PET-MAD's energies favour large dipoles more than r²SCAN's do, so it probably exaggerates differences between layers. The slab's free faces can set its gap. The melt's height is fixed by an assumed volume for each oxide, which the added thickness mostly repeats.", "note": "This is one small glass. Its step scatters from glass to glass by 0.6 to 1.2 V, depending on the layer, so only the mean of many is a prediction. A state's shares are as the DFT code divides it among the atoms, and another division would give other shares.", "zero_of_the_shifts": "The blank only adds HfO₂ to HfO₂, which should shift nothing, yet its vacuum step lies 0.26 ± 0.05 V from that of the stack with no layer, for an unknown cause. So the zero of these shifts is unsure by about that much, and those from the blank were mostly more negative than the measured ones. This layer's mean shift is negative from the blank and positive from the stack with no layer, so the calculation doesn't show which way it moves a threshold.", "threshold_shift_of_all_cells_V": {"mean": -0.15, "standard_error": 0.065, "cells": 123, "mean_from_the_stack_with_no_layer": 0.126}, "r2SCAN": {"vacuum_step_hafnia_less_silica_eV": -1.326, "slab_gap_eV": 2.213, "highest_filled_state_shares": {"O": 0.95, "Si": 0.0, "Hf": 0.05, "Ti": 0.01, "Sn": 0.0}, "lowest_empty_state_shares": {"O": 0.5, "Si": 0.02, "Hf": 0.01, "Ti": 0.06, "Sn": 0.4}, "threshold_shift_V": -0.088, "largest_force_left_eV_per_angstrom": 0.213, "dopants": {"Sn": {"effective_coordination_number": 4.92, "oxygen_bond_angstrom": 1.996, "share_of_its_oxygens_on_Si": 0.3, "share_of_its_oxygens_on_Hf": 0.7}, "Ti": {"effective_coordination_number": 3.8, "oxygen_bond_angstrom": 1.841, "share_of_its_oxygens_on_Si": 0.17, "share_of_its_oxygens_on_Hf": 0.74}}, "Si_O_Si_bridges": 43, "oxygens_on_one_Si": 10, "O_O_bonds": 0}, "structure_from_the_learned_potentials": {"cell_angstrom": [10.5, 10.5, 29.0], "elements": "O O O O O Si Si O Si Si Si O Si Si O O O Si O Si Si O O Si Si Si O O O O O Si O O O O O O O O Si O O O Si O O O O O O O O Si O O O Si Si O Si Si Si O Si O Si O O O O O Hf O O O Hf O Hf O O O O O O O Hf O O O Hf Hf O O O O Hf O O O O O O Hf Hf O Hf O Hf O O Hf O O Hf Hf O O Hf O Hf O Hf O Hf O Hf O O Hf O Hf O O Hf O O O O O O O Hf Hf Ti Ti O O O O O Sn O O Ti O Ti Ti O O O Ti O O O O O Sn", "tags": "101011000000111100101101001100010011001110100001010111001011010010110110211222221212112212212221212111111112222111222112211211122212121221211211111111111111111111111111", "positions_angstrom": [[7.75, 4.856, 12.413], [6.463, 9.793, 5.307], [9.63, 6.75, 12.267], [7.145, 3.904, 5.688], [5.396, 4.068, 18.525], [9.495, 0.784, 9.143], [5.062, 9.721, 6.145], [4.737, 3.018, 6.231], [2.286, 0.317, 6.224], [1.471, 7.931, 7.493], [6.609, 5.971, 8.58], [3.157, 4.156, 7.961], [4.628, 3.013, 12.346], [9.34, 5.134, 12.106], [1.368, 8.319, 9.025], [7.868, 8.418, 14.229], [5.326, 6.929, 8.205], [5.747, 4.28, 6.422], [4.127, 7.83, 10.769], [3.699, 2.698, 7.421], [1.446, 9.548, 10.099], [5.593, 7.961, 14.901], [3.79, 0.089, 5.588], [4.392, 8.242, 16.046], [8.681, 3.822, 6.256], [6.807, 9.943, 8.574], [10.458, 10.25, 9.977], [4.415, 1.783, 11.266], [4.597, 8.189, 6.035], [6.177, 4.528, 7.973], [0.676, 4.201, 8.6], [3.471, 1.701, 9.962], [8.748, 3.639, 7.875], [8.982, 10.395, 5.368], [2.379, 5.818, 10.068], [6.98, 5.695, 10.073], [1.889, 9.407, 6.936], [8.011, 6.479, 7.859], [9.744, 2.23, 9.805], [7.858, 0.534, 9.21], [2.171, 4.389, 9.259], [4.516, 2.015, 8.639], [2.769, 7.762, 18.538], [9.978, 0.842, 7.584], [9.97, 1.032, 5.968], [5.452, 10.163, 7.684], [8.366, 7.775, 5.545], [2.447, 2.987, 10.076], [2.732, 6.909, 7.241], [1.768, 8.502, 11.325], [0.962, 0.732, 5.36], [10.196, 4.376, 13.238], [10.406, 9.302, 13.808], [2.696, 7.103, 11.172], [9.45, 2.54, 5.609], [2.49, 1.681, 7.098], [6.172, 6.952, 11.985], [7.912, 9.303, 5.886], [5.621, 8.298, 11.22], [6.348, 9.006, 9.895], [9.066, 6.73, 6.6], [6.492, 5.417, 11.586], [4.341, 6.862, 6.896], [4.889, 5.607, 5.991], [6.406, 9.116, 14.014], [9.337, 5.275, 5.918], [9.746, 3.735, 9.211], [5.845, 9.323, 12.484], [0.046, 7.358, 6.93], [3.182, 3.55, 12.836], [9.542, 4.67, 10.531], [7.828, 9.237, 7.52], [9.543, 9.434, 22.153], [10.067, 2.411, 20.039], [1.814, 4.262, 15.198], [0.155, 0.684, 21.874], [6.874, 7.684, 23.244], [5.723, 2.434, 23.683], [4.283, 2.432, 22.164], [2.915, 9.426, 23.626], [9.41, 9.543, 20.077], [0.47, 5.935, 23.689], [9.016, 0.661, 15.524], [5.723, 5.938, 23.683], [3.955, 2.745, 16.038], [1.678, 3.397, 18.423], [6.875, 4.185, 23.249], [2.913, 5.929, 23.637], [4.266, 9.413, 20.082], [0.156, 4.183, 21.877], [9.54, 2.435, 22.156], [8.539, 7.711, 19.36], [2.878, 0.683, 21.678], [5.403, 4.182, 21.868], [2.914, 2.425, 23.642], [6.632, 5.499, 16.391], [9.541, 5.935, 22.152], [3.007, 1.103, 17.515], [0.471, 2.432, 23.693], [3.052, 7.424, 15.818], [3.84, 2.447, 20.069], [8.372, 0.799, 18.496], [6.82, 6.381, 19.526], [4.95, 1.027, 16.453], [4.885, 4.483, 16.513], [8.213, 7.654, 17.382], [8.712, 2.048, 16.96], [5.404, 7.681, 21.858], [4.286, 5.93, 22.163], [2.88, 7.67, 21.678], [8.162, 2.438, 23.621], [5.218, 7.68, 19.311], [5.42, 0.668, 18.364], [10.146, 3.228, 16.149], [1.623, 7.68, 23.263], [1.621, 4.179, 23.269], [8.131, 4.184, 21.664], [0.22, 5.613, 17.222], [1.789, 2.459, 16.497], [8.13, 0.688, 21.664], [6.872, 0.685, 23.247], [4.237, 6.032, 20.117], [3.336, 0.623, 19.391], [8.162, 9.435, 23.614], [3.339, 4.346, 19.318], [9.333, 5.808, 20.02], [6.918, 0.549, 19.746], [2.878, 4.172, 21.685], [0.472, 9.432, 23.69], [4.288, 9.431, 22.155], [0.175, 1.276, 17.587], [1.623, 0.68, 23.265], [3.379, 5.204, 17.495], [0.159, 7.685, 21.869], [7.106, 4.285, 19.573], [5.723, 9.434, 23.677], [8.163, 5.938, 23.616], [6.746, 2.448, 20.207], [8.133, 7.682, 21.662], [6.828, 8.954, 19.617], [8.735, 6.213, 14.977], [5.401, 0.684, 21.862], [10.485, 4.447, 18.886], [1.358, 7.372, 16.905], [1.677, 7.43, 19.878], [10.34, 0.688, 19.312], [2.59, 0.27, 9.925], [0.615, 6.849, 14.863], [1.47, 10.45, 19.557], [4.441, 5.228, 14.657], [1.421, 1.116, 15.089], [7.348, 1.769, 14.053], [1.563, 5.589, 19.798], [0.237, 7.71, 18.873], [2.912, 5.021, 13.862], [5.494, 2.484, 13.566], [7.352, 7.018, 15.937], [9.695, 7.66, 13.859], [6.268, 0.056, 14.753], [0.564, 9.092, 16.512], [5.316, 4.325, 11.6], [0.157, 10.37, 15.306], [2.678, 6.388, 12.604], [4.109, 9.806, 15.998], [5.281, 7.79, 17.344], [6.792, 2.227, 16.172], [8.54, 3.809, 18.274], [10.369, 4.956, 15.206]]}, "structure_after_r2SCAN": {"cell_angstrom": [10.5, 10.5, 29.0], "elements": "O O O O O Si Si O Si Si Si O Si Si O O O Si O Si Si O O Si Si Si O O O O O Si O O O O O O O O Si O O O Si O O O O O O O O Si O O O Si Si O Si Si Si O Si O Si O O O O O Hf O O O Hf O Hf O O O O O O O Hf O O O Hf Hf O O O O Hf O O O O O O Hf Hf O Hf O Hf O O Hf O O Hf Hf O O Hf O Hf O Hf O Hf O Hf O O Hf O Hf O O Hf O O O O O O O Hf Hf Ti Ti O O O O O Sn O O Ti O Ti Ti O O O Ti O O O O O Sn", "tags": "101011000000111100101101001100010011001110100001010111001011010010110110211222221212112212212221212111111112222111222112211211122212121221211211111111111111111111111111", "positions_angstrom": [[7.608, 4.917, 12.352], [6.463, 9.793, 5.307], [9.348, 6.909, 12.135], [7.145, 3.904, 5.688], [5.114, 4.099, 18.423], [9.485, 0.806, 9.138], [5.062, 9.721, 6.145], [4.737, 3.018, 6.231], [2.286, 0.317, 6.224], [1.471, 7.931, 7.493], [6.609, 5.971, 8.58], [3.157, 4.156, 7.961], [4.662, 3.086, 12.115], [9.168, 5.276, 11.967], [1.365, 8.315, 9.03], [7.502, 8.564, 14.156], [5.326, 6.929, 8.205], [5.747, 4.28, 6.422], [4.014, 7.836, 10.609], [3.699, 2.698, 7.421], [1.414, 9.549, 10.095], [5.19, 7.927, 14.708], [3.79, 0.089, 5.588], [4.027, 8.076, 15.909], [8.681, 3.822, 6.256], [6.807, 9.943, 8.574], [10.442, 10.266, 9.974], [4.43, 1.754, 11.209], [4.597, 8.189, 6.035], [6.177, 4.528, 7.973], [0.676, 4.201, 8.6], [3.446, 1.677, 9.921], [8.748, 3.639, 7.875], [8.982, 10.395, 5.368], [2.318, 5.81, 10.039], [6.979, 5.847, 10.082], [1.889, 9.407, 6.936], [8.011, 6.479, 7.859], [9.73, 2.253, 9.813], [7.851, 0.536, 9.22], [2.162, 4.378, 9.241], [4.516, 2.015, 8.639], [2.441, 7.79, 18.265], [9.978, 0.842, 7.584], [9.97, 1.032, 5.968], [5.452, 10.163, 7.684], [8.366, 7.775, 5.545], [2.457, 2.985, 10.08], [2.732, 6.909, 7.241], [1.699, 8.501, 11.337], [0.962, 0.732, 5.36], [10.076, 4.535, 13.068], [9.949, 9.587, 13.717], [2.616, 7.105, 11.098], [9.45, 2.54, 5.609], [2.49, 1.681, 7.098], [5.994, 7.024, 11.977], [7.912, 9.303, 5.886], [5.47, 8.328, 11.111], [6.314, 9.015, 9.879], [9.066, 6.73, 6.6], [6.374, 5.515, 11.526], [4.341, 6.862, 6.896], [4.889, 5.607, 5.991], [6.004, 9.074, 13.877], [9.337, 5.275, 5.918], [9.733, 3.749, 9.19], [5.521, 9.398, 12.363], [0.046, 7.358, 6.93], [3.297, 3.471, 12.853], [9.436, 4.752, 10.439], [7.828, 9.237, 7.52], [9.179, 9.457, 21.942], [9.641, 2.328, 19.742], [1.594, 4.379, 14.967], [-0.208, 0.707, 21.662], [6.511, 7.707, 23.033], [5.36, 2.457, 23.472], [3.92, 2.455, 21.952], [2.551, 9.449, 23.414], [8.942, 9.67, 19.808], [0.107, 5.958, 23.478], [8.596, 1.308, 14.947], [5.36, 5.96, 23.472], [3.704, 2.657, 15.712], [1.27, 3.406, 18.26], [6.512, 4.208, 23.038], [2.55, 5.952, 23.426], [3.824, 9.382, 19.88], [-0.207, 4.206, 21.665], [9.177, 2.458, 21.944], [8.166, 7.744, 19.189], [2.514, 0.706, 21.467], [5.04, 4.205, 21.656], [2.551, 2.448, 23.431], [6.505, 5.382, 16.298], [9.178, 5.958, 21.941], [2.632, 1.205, 17.377], [0.108, 2.455, 23.482], [2.685, 7.28, 15.626], [3.486, 2.473, 19.863], [7.965, 0.827, 18.061], [6.466, 6.416, 19.365], [4.421, 0.905, 16.462], [4.768, 4.303, 16.393], [7.888, 7.68, 17.204], [8.424, 2.34, 16.848], [5.041, 7.704, 21.646], [3.923, 5.953, 21.951], [2.517, 7.693, 21.466], [7.799, 2.461, 23.41], [4.86, 7.685, 19.118], [5.022, 0.651, 18.304], [9.935, 3.492, 16.075], [1.26, 7.703, 23.051], [1.258, 4.202, 23.058], [7.768, 4.207, 21.453], [-0.037, 5.827, 16.982], [1.55, 2.663, 16.297], [7.767, 0.711, 21.453], [6.508, 0.708, 23.035], [3.844, 6.067, 19.888], [2.959, 0.635, 19.287], [7.799, 9.458, 23.402], [3.02, 4.342, 19.115], [8.982, 5.845, 19.795], [6.71, 0.552, 19.54], [2.515, 4.195, 21.474], [0.109, 9.455, 23.479], [3.924, 9.454, 21.944], [-0.284, 1.308, 17.142], [1.26, 0.703, 23.053], [3.091, 4.898, 17.204], [-0.204, 7.708, 21.657], [6.817, 4.34, 19.467], [5.36, 9.457, 23.465], [7.8, 5.961, 23.405], [6.487, 2.45, 19.944], [7.77, 7.705, 21.45], [6.439, 8.975, 19.375], [8.447, 6.315, 14.773], [5.038, 0.707, 21.65], [10.186, 4.617, 18.576], [0.993, 7.603, 16.711], [1.399, 7.457, 19.664], [9.934, 0.685, 18.983], [2.58, 0.251, 9.909], [0.263, 7.118, 14.672], [1.066, 10.51, 19.252], [4.398, 5.222, 14.606], [1.144, 1.284, 14.883], [6.817, 1.638, 14.29], [1.233, 5.631, 19.562], [-0.075, 7.818, 18.713], [2.889, 5.011, 13.76], [5.948, 2.747, 13.052], [7.035, 6.96, 15.803], [9.347, 7.864, 13.71], [5.753, 0.026, 14.668], [0.255, 9.346, 16.289], [5.173, 4.448, 11.361], [-0.194, 10.68, 15.171], [2.674, 6.376, 12.53], [3.705, 9.639, 16.038], [4.975, 7.556, 17.13], [6.353, 2.366, 16.09], [8.212, 3.934, 18.076], [10.183, 5.16, 14.975]]}, "run_times": ["melt and quench of 2 cells with the learned potential PET-MAD, 64 runs (168 atoms): 2,200 to 5,316 s each on 4 vCPUs (AMD EPYC, Intel Xeon).", "r²SCAN relaxation, 128 runs (168 atoms): 105 to 1,274 s each on 16 vCPUs (AMD EPYC, Intel Xeon).", "HSE06 single point, 4 runs (168 atoms): 670 to 1,073 s each on 16 vCPUs (AMD EPYC, Intel Xeon)."]}